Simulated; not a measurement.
{"formula": "Cs2Ac2ZrSe6", "space_group": "C2/m", "property": "point defect", "of": {"defect": "Ac on Zr's site"}, "method": {"name": "r²SCAN+rVV10 supercell at one k-point, searched from several starting structures in PBEsol, corrected for its size, and set against HSE06's band edges", "program": "VASP 6.6.1, with our DFT code for the band edges and the permittivity, and pydefect 0.10.1 for the correction", "known_error": "This sort of defect wasn't checked systematically, but donors' levels deeper than 0.1 eV were 0.4 eV from measured ones on average, and anion vacancies' 0.6 eV; formation energies were 0.5 eV off for Schottky and Frenkel pairs, nearly all in halides, and a like calculation of neutral oxygen vacancies was 0.8 eV off."}, "notes": ["Charges from +1 to −1 were calculated, in a supercell of 55 atoms whose images lie 12.9 Å apart. There, at one mean-value k-point, away from Γ, VASP relaxed nine defect structures with PBEsol, and then, with r²SCAN+rVV10, the best at each charge that the defect held. A relaxation stops, often at its first step in the second functional, once it is predicted to gain under 4 meV more in the first or 8 meV in the second, and that gain is counted. One that runs out of steps may have up to 50 meV left. The size correction (after Kumagai and Oba) uses a static permittivity of 6.8 to 16.9 by axis.", "The remaining notes are on the crystal's structure and ground state.", "The gap in r²SCAN+rVV10 is typically 20 to 30% too narrow, by our tests.", "With spin–orbit coupling a gap in r²SCAN+rVV10 is usually too narrow, so it needn't be nearer the real one than the gap without."], "caution": "Some of these results are doubtful; see the notes after them.", "structure": {"cell": {"a": 7.598, "b": 12.943, "c": 8.81, "beta": 107.26}, "sites": [["Cs", "4g", 0, 0.174, 0], ["Ac", "4h", 0, 0.334, 0.5], ["Zr", "2c", 0, 0, 0.5], ["Se", "4i", 0.2288, 0, 0.3124], ["Se", "8j", 0.2149, 0.149, 0.6884]], "relaxed_in": "r²SCAN+rVV10", "starting_structure": "a calculated one from the Alexandria database"}, "values": {"host_band_gap_eV": 2.68, "stable_charges": [0, -1], "further_charges_may_be_stable": true, "transition_levels": [{"charges": "0/-1", "above_valence_band_eV": null, "below_conduction_band_eV": null}], "formation_energy_with_fermi_level_at_valence_band_top_eV": {"+1": 1.83, "0": null, "-1": 1.72}, "formation_energy_with_fermi_level_in_mid_gap_eV": 0.37, "growth_for_these_energies": {"favours_the_defect": "most", "chemical_potentials_from_elements_at_0_K_eV": {"Ac": -5.29, "Zr": -4.08}, "in_equilibrium_with": ["the phases into which the crystal would decompose, in its place", "solid CsAcSe₂ from Alexandria", "solid Ac₂ZrSe₅ (structure by analogy)", "solid Cs₂ZrSe₃ from the Materials Project", "solid AcSe₂ (structure by analogy)"]}, "opposite_growth": {"chemical_potentials_from_elements_at_0_K_eV": {"Ac": -3.44, "Zr": -1.61}, "in_equilibrium_with": ["the phases into which the crystal would decompose, in its place", "solid Ac₂ZrSe₅ (structure by analogy)", "solid Cs₂ZrSe₃ from the Materials Project", "solid CsZr₂Se₄ from our own calculations"], "adds_to_formation_energy_eV": 0.62}}, "ground_state": {"method": "r²SCAN+rVV10", "program": "our DFT code", "energy_above_hull_meV_per_atom": 68, "magnetic_order": "none"}, "notes_on_the_results": {"notes": ["Aligned by the mean electrostatic potential, HSE06's valence-band top lies 0.27 eV below r²SCAN+rVV10's, and its conduction-band bottom 0.23 eV above r²SCAN+rVV10's, whose gap is 2.18 eV with the supercell's settings. These values leave out spin–orbit coupling, which narrows the ground state's gap by 0.14 eV. Unless it is said below, a deep level stays put while those edges move, so its depth changes by that edge's shift.", "The level (0/−1) isn't settled: at a charge of 0, the search for a trapped hole found only one that has at most a quarter of its orbital on any one atom, and whose depth this method can't give. Such a carrier can still be a small polaron that one atom shares with its neighbours. By r²SCAN or r²SCAN+rVV10, with the self-interaction taken out, most that we examined had over two thirds of their orbital on seven atoms. It isn't known whether the defect can turn positive.", "At a charge of −1, it has 6 Se at 3.08 Å, where Zr had 6 Se at 2.74 Å.", "At a charge of +1 it or the atoms near it can rearrange, but the best such structure that was found misses being stable by 0.19 eV where it comes nearest: it has 6 Se at 2.93 to 3.08 Å, where Zr had 6 Se at 2.74 Å, and lies 0.5 Å off the site, and 2 Se atoms have moved 0.8 Å off their sites, and two Se have formed a bond of 2.46 Å.", "These energies put the crystal 68 meV per atom above its competing phases of other formulas, so it is taken as level with them, which narrows the chemical potentials' range or fixes them.", "These further numbers aren't settled. At a charge of 0 the search for a trapped hole found one that is bound by 0.32 eV, but only 23% of it lies on its leading atom. The distortion that traps the hole costs 0.27 eV, so that its light would peak at 2.09 eV.", "These numbers aren't settled, and are only for information. With the Fermi level at the valence-band top, the formation energy came out at 1.64 eV or less at a charge of 0. A bound isn't a run's energy, but that of the next charge with a weakly bound carrier added.", "With the Fermi level less than 0.97 eV below the conduction-band bottom its energy is below zero, so it would form until it had pushed the Fermi level back. No growth is in equilibrium with so unstable a crystal. Its own atoms' chemical potentials are on average 0.07 eV higher than those that are used, and one element's may be many times that, which would shift the formation energies, but not the levels.", "Only the nearest neighbours are listed, so longer bonds may be left out. HSE06 often makes so wide a gap too narrow, by a few tenths of an eV or, in the widest, by over 2 eV, so levels may lie further from one edge or both than is given, and one just inside the true gap may be missed. The edges' error also passes into the formation energies of charged states, and of those with a shallow or localised carrier."]}, "run_times": {"this_property": ["Our DFT code, r²SCAN single point, 2 runs (11 atoms): 26 s (3×3×3 k-mesh) and 26 s (100 k-points) on 4 vCPUs.", "Our DFT code, r²SCAN single point with band energies (11 atoms, 3×3×3 k-mesh, bands at 77 k-points): 9 s on 16 vCPUs (AMD EPYC).", "Our DFT code, r²SCAN single point with band energies, 2 runs (11 atoms): 16 s (3×3×3 k-mesh, bands at 10 k-points) and 47 s (48 k-points, bands at 4 k-points) on 4 vCPUs.", "Our DFT code, HSE06 single point with band energies (11 atoms, 3×3×3 k-mesh, bands at 3 k-points): 99 s on 32 vCPUs (AMD EPYC).", "Our DFT code, r²SCAN DFPT Γ-point phonons, permittivity and Born charges with their ground state (11 atoms, 45 k-points, 144-point k-mesh for the field's response in a reduced basis): 19 min on 16 vCPUs (Intel Xeon).", "pydefect, finite-size charge corrections, 14 runs: 2 to 3 s each on 4 vCPUs, summing to 32 s.", "Its runs, timed or not, include those on the perfect crystal, and any on an element, but not those behind its hull of competing phases."]}}